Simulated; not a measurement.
{"formula": "SrAgF5", "space_group": "C2/c", "property": "relaxed structure and formation energy", "method": {"name": "r²SCAN", "program": "dft", "known_error": "On oxides and halides in our tests, it missed measured formation enthalpies by 0.07 eV per atom and volumes by 1% on average. Its competing phases and elements may have used any of our builds. Put on one zero, their energies agreed within 0.13 meV per atom in nine of ten, but about one magnetic run in fifty ended in another state."}, "notes": ["The hull is built from a list of measured and predicted phases of these elements, in the same method. Most of those were relaxed by a learned potential and then loosely by DFT, which in a few left the potential's cell as it was.", "In our tests the cohesive energies of 22 transition metals missed by 0.4 eV per atom on average, and a compound carries its elements' errors in proportion.", "A label such as F1 counts that element's sites, in the structure's order.", "The formation energy is relative to fcc Ag, fcc Sr (ferromagnetic in r²SCAN, unlike the real metal; the moments lower that metal by about 8 meV per Sr atom) and F₂ molecules.", "Our list of phases has no other structure of this formula, so none was compared.", "Its gap is called direct or indirect in the zone of the magnetic cell, which is twice as large as the crystal's primitive cell and folds its bands.", "r²SCAN can choose the wrong magnetic order, or give one to a crystal that really has none."], "caution": "Some of these results are doubtful; see the notes after them.", "values": {"formation_energy_eV_per_atom": -2.446, "energy_above_hull_meV_per_atom": 72, "cohesive_energy_eV_per_atom": 3.74, "band_gap_eV": 0.42, "gap_is_direct": true, "least_direct_gap_eV": 0.42, "density_g_per_cm3": 3.95, "volume_Å3_per_atom": 17.45, "magnetic_order": "antiferromagnetic", "kind_of_order_is_decided_in_this_method": true, "net_moment_μB_per_formula_unit": 0.0, "dimensions_of_bonding": 3, "is_polar": false, "nearest_neighbours_Å": {"Ag–F": 2.02, "Sr–F": 2.36}, "neighbours": {"Ag": "6 F (2 at 2.02, 2 at 2.08 and 2 at 2.09 Å) [AgF₆ octahedron, angles 84 to 96°]", "Sr": "7 F at 2.36 to 2.67 Å [distorted SrF₇ pentagonal bipyramid]", "F1": "2 Ag at 2.09 Å (155° apart) and 1 Sr at 2.67 Å", "F2": "1 Ag at 2.08 Å and 2 Sr at 2.46 and 2.50 Å", "F3": "1 Ag at 2.02 Å and 1 Sr at 2.36 Å"}, "shortest_distances_of_other_pairs_Å": {"Ag–Sr": 3.73}, "lowest_mixture_of_other_formulas": [{"formula": "SrAg2F8", "space_group": "I-4", "share_of_atoms": 0.786, "formation_energy_eV_per_atom": -2.049, "structure_is_by_analogy": true}, {"formula": "SrF2", "space_group": "Fm-3m", "share_of_atoms": 0.214, "formation_energy_eV_per_atom": -4.24, "structure_is_from": "the Materials Project"}], "energy_above_that_mixture_meV_per_atom": 72}, "structure": {"cell": {"a": 9.648, "b": 6.857, "c": 8.151, "beta": 115.01}, "sites": [["Ag", "4a", 0, 0, 0], ["Sr", "4e", 0, 0.4555, 0.25], ["F", "4e", 0, 0.0664, 0.25], ["F", "8f", 0.0107, 0.3012, 0.9775], ["F", "8f", 0.2305, 0.0226, 0.6176]], "relaxed_in": "r²SCAN", "before_relaxation": {"source": "a calculated one from the Alexandria database", "space_group": "C2/c", "cell": {"a": 9.498, "b": 6.829, "c": 8.485, "beta": 113.19}, "sites": [["Ag", "4a", 0, 0, 0], ["Sr", "4e", 0, 0.4548, 0.25], ["F", "4e", 0, 0.0779, 0.25], ["F", "8f", 0.0007, 0.3073, 0.974], ["F", "8f", 0.23, 0.0044, 0.6081]]}}, "notes_on_the_results": {"notes": ["DFT reaches this structure both by itself and after a learned potential has taken the relaxation's first steps. No distortion of lower symmetry was looked for, except any that an order of spins or orbitals brings, so the crystal may be unstable against one.", "Through its 6 F, Ag shares edges with 2 Sr, and corners with 2 Ag (Ag–F–Ag 155°) and 4 Sr. Through its 7 F, Sr shares edges with 2 Ag and 2 Sr, and corners with 4 Ag.", "Against the structure on which the magnetic orders were first compared, the lowest one's relaxation strains the crystal by up to 1.3% and shifts atoms by up to 0.04 Å.", "Without a U, the gap in r²SCAN of a compound with moments on an open d shell can be several times too narrow."]}, "run_times": {"relaxation_and_ground_state": ["The learned potential PET-MAD, first guess at the structure, which DFT may not use (14 atoms): 19 s on 4 vCPUs (AMD EPYC).", "r²SCAN single point, 4 runs (14 atoms): from 12 s (45 k-points, spin-polarised) to 16 s (48 k-points, spin-polarised) on 4 vCPUs (AMD EPYC), summing to 55 s.", "r²SCAN single point, 13 runs (spin-polarised): from 12 s (14 atoms, 128 k-points, light settings) to 33 s (28 atoms, 96 k-points) on 16 vCPUs, summing to 4.5 min.", "r²SCAN relaxation, 6 runs (spin-polarised): from 16 s (14 atoms, 75 k-points, 6 steps) to 39 s (14 atoms, 189 k-points, 5 steps) on 16 vCPUs (AMD EPYC), summing to 2.7 min.", "r²SCAN single point with band energies, 3 runs (28 atoms, 96 k-points, spin-polarised): from 57 s (bands at 30 k-points) to 1.8 min (bands at 187 k-points) on 16 vCPUs (AMD EPYC), summing to 3.8 min.", "Together these used 3.0 vCPU-hours."]}}